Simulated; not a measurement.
{"material": "amorphous Ni₆₈Ti₁₂Ta₁₁N₉", "nominal_atomic_percent": {"N": 9.0, "Ni": 68.0, "Ta": 11.0, "Ti": 12.0}, "how_its_cells_were_made": "The learned potential PET-MAD-S 1.6 cooled 6 melts of about 100 atoms (starting temperature 3100 to 3700 K) at 68 to 230 K/ps, with its pressure corrected to DFT's, to 45% of their starting temperature, and then to 300 K in a few ps. VASP, in r²SCAN at one k-point, without spin, then relaxed each glass's atoms and volume at 0 K. Springs keep nitrogen atoms from pairing while a cell is hot, so a real melt might lose that nitrogen as gas. So fast a quench leaves more disorder than a real glass has, and the composition may really crystallise or unmix.", "cell": "Number 4 of 6. One cell's values scatter about the glass's.", "atoms_in_the_cell": {"N": 9, "Ni": 68, "Ta": 11, "Ti": 12}, "structure": {"method": "A learned potential's quench, relaxed in r²SCAN by VASP.", "cubic_cell_side_angstrom": 10.543, "positions_angstrom": {"N": [[8.83, 0.92, 6.36], [7.76, 9.82, 10.15], [6.1, 5.7, 4.14], [6.0, 7.9, 8.79], [9.03, 6.21, 10.12], [8.63, 5.43, 5.24], [8.85, 8.0, 7.79], [4.04, 8.98, 6.11], [0.53, 10.03, 5.67]], "Ni": [[2.33, 3.1, 10.18], [5.76, 8.96, 5.32], [0.5, 7.36, 2.27], [4.92, 6.47, 9.86], [5.54, 0.77, 2.29], [4.76, 5.41, 1.56], [3.67, 7.56, 4.87], [1.46, 0.69, 0.41], [10.3, 2.49, 3.93], [8.82, 3.13, 9.7], [10.35, 4.62, 5.21], [0.2, 3.12, 0.55], [8.65, 4.28, 3.66], [7.66, 2.01, 3.08], [0.27, 8.67, 4.38], [0.97, 5.0, 7.24], [8.33, 2.45, 5.42], [10.08, 1.07, 9.63], [6.24, 2.48, 9.52], [2.67, 3.36, 7.61], [3.64, 2.0, 3.75], [6.92, 5.12, 2.4], [7.15, 10.11, 3.68], [4.9, 8.98, 2.93], [2.75, 7.64, 9.61], [4.31, 3.45, 5.67], [4.23, 1.79, 8.48], [2.1, 4.0, 4.33], [4.3, 5.28, 4.09], [4.43, 4.05, 10.27], [9.44, 6.62, 4.08], [6.04, 2.19, 7.03], [6.32, 7.17, 1.11], [8.28, 8.5, 5.15], [1.55, 7.22, 7.66], [0.6, 10.06, 2.47], [2.75, 5.41, 8.87], [1.01, 2.74, 6.08], [8.6, 3.62, 1.47], [3.82, 7.49, 1.39], [6.54, 6.21, 8.05], [7.25, 10.53, 6.32], [3.06, 0.17, 2.29], [3.39, 9.95, 9.21], [4.8, 10.47, 7.05], [1.62, 2.21, 2.24], [5.95, 3.06, 1.31], [3.23, 5.57, 6.41], [9.01, 9.75, 8.53], [9.0, 8.66, 2.76], [3.74, 10.18, 4.65], [0.55, 2.94, 8.63], [4.71, 9.57, 0.66], [9.77, 1.36, 1.78], [2.4, 8.6, 3.23], [5.54, 6.51, 5.9], [3.08, 1.44, 6.26], [0.92, 9.45, 9.03], [2.52, 6.15, 2.94], [10.27, 8.59, 6.74], [2.1, 5.69, 0.63], [7.41, 4.04, 7.98], [9.52, 3.64, 7.21], [5.6, 3.34, 3.54], [1.98, 1.11, 8.56], [0.17, 7.47, 10.32], [7.1, 8.32, 7.15], [7.05, 9.36, 1.44]], "Ta": [[6.83, 4.42, 5.56], [1.56, 0.81, 4.4], [7.56, 1.21, 0.62], [5.74, 1.28, 4.81], [9.63, 9.62, 0.54], [0.46, 4.67, 2.52], [4.92, 4.38, 7.94], [1.35, 6.56, 5.1], [7.06, 4.86, 10.34], [4.06, 1.4, 0.32], [6.71, 7.49, 3.52]], "Ti": [[7.9, 7.75, 9.56], [4.34, 7.71, 7.67], [8.08, 1.6, 8.06], [9.24, 0.21, 4.52], [8.87, 6.48, 1.53], [2.08, 8.92, 0.8], [5.97, 9.92, 9.16], [0.08, 0.81, 7.1], [0.03, 5.06, 9.67], [3.32, 3.79, 2.11], [2.2, 9.47, 6.74], [9.0, 6.16, 7.04]]}}, "density": {"method": "The volume that VASP's r²SCAN gave after the learned potential's quench.", "known_error": "Against 31 measured amorphous metals it was 3% high on average, and its root-mean-square error in a change was 9%.", "g_per_cm3": 9.47}, "resistivity": {"method": "Calculated by the Kubo–Greenwood formula, in r²SCAN without spin, by our plane-wave PAW DFT code, at 500 eV on a shifted 3×3×3 mesh. The formula's delta function is broadened to a half-width of 0.1 eV at 1/e of its height. The conductivity is averaged over the axes. The structure is VASP's relaxed one, with no thermal motion, so the temperature enters only by the Fermi function. Spin–orbit coupling, localisation beyond the cell, and a real sample's impurities, voids and surfaces are left out.", "known_error": "It narrowly missed our bar on 93 measured amorphous metals with under 40% of Mn, Fe and Co. It was about 10% low on average, and the root-mean-square error of the logarithm was 26% (32% among films), against 53% for one constant. By a split made afterwards, the 71 that are based on transition metals give 21% against 28%, with 83% of clearly different pairs in the right order, where our bar is 85%. All ten that measure over 300 µΩ cm came out at 0.4 to 0.7 of that. Only one of the 93 held nitrogen, and none was a boride or phosphide of an early transition metal.", "cautions": ["Some of these results are doubtful; see the notes after them."], "at_300_k_microohm_cm": 174.0, "at_other_broadenings_microohm_cm": {"0.05 eV": 182.0, "0.2 eV": 169.0, "0.4 eV": 157.0}, "notes_on_the_results": {"cautions": ["In this cell, the program found no broadening at which the conductivity is level at 300 K.", "Among the checked alloys that were calculated at 100 to 200 µΩ cm, one constant did as well as this method (22%), so a small difference from another such alloy may not be real."]}}, "density_of_states": {"method": "Our sums over the same levels, in r²SCAN without spin, by our plane-wave PAW DFT code, each broadened by exp(−x²/s²) with s = 0.15 eV, and counting both spins.", "known_error": "It wasn't checked against measurements. A measured Sommerfeld coefficient is larger than the bare one, by the electrons' coupling to vibrations and spins.", "at_the_fermi_level_per_ev_and_atom": 0.73}, "run_times": ["r²SCAN ground state and Kubo–Greenwood sums in our DFT code (100 atoms): 248 s on 16 vCPUs (AMD EPYC)."]}